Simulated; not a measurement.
{"formula": "C6H10Cu2N20", "space_group": "P2_1/c", "property": "refractive index and optical absorption", "method": {"name": "r²SCAN+rVV10 by independent particles, moved to HSE06's gap, without excitons, local fields, phonons or spin–orbit coupling", "program": "dft", "known_error": "We have no test on magnets, and in our tests on 54 other crystals with direct gaps over 1.2 eV, it missed the refractive index measured below the gap by 3% on average."}, "notes": ["The onsets share the error of HSE06's gap. In our tests on 44 magnetic insulators of 3d metals, HSE06 missed the measured gap, mostly an edge of absorption, by 0.7 eV on average, and was usually too wide.", "Coordinates of k are in the reciprocal axes of the conventional cell.", "The remaining notes are on the crystal's structure and ground state.", "r²SCAN makes azides too stable beside N₂. So an azide can seem stable though the real one would release energy by giving off N₂.", "Without a U, the gap in r²SCAN+rVV10 of a compound with moments on an open d shell can be several times too narrow.", "r²SCAN+rVV10 can choose the wrong magnetic order, or give one to a crystal that really has none."], "caution": "Some of these results are doubtful; see the notes after them.", "values": {"refractive_index_at_long_wavelengths": 1.87, "electronic_permittivity": 3.48, "refractive_index_at_589_nm": 1.96, "refractive_index_at_589_nm_by_polarisation": {"along b": 1.76, "at 38° from a": 1.81, "at 45° from c": 2.27}, "birefringence_at_long_wavelengths": 0.432, "birefringence_at_589_nm": 0.506, "abbe_number": null, "onset_of_direct_absorption_at_1_per_μm_eV": 2.66, "onset_above_band_gap_eV": 0.0, "onset_of_direct_absorption_at_10_per_μm_eV": 2.98, "direct_absorption_at_589_nm_per_μm": 0, "efficiency_of_an_ideal_solar_cell_0.5_μm_thick_by_direct_absorption_percent": 9.4}, "structure": {"cell": {"a": 11.931, "b": 6.164, "c": 10.721, "beta": 96.7}, "sites": [["Cu", "4e", 0.0522, 0.0441, 0.3756], ["C", "4e", 0.2238, 0.0904, 0.2029], ["C", "4e", 0.3969, 0.1421, 0.0964], ["C", "4e", 0.4758, 0.5338, 0.5599], ["N", "4e", 0.0163, 0.6679, 0.2886], ["N", "4e", 0.0657, 0.5415, 0.3594], ["N", "4e", 0.0953, 0.5648, 0.0512], ["N", "4e", 0.1134, 0.079, 0.9293], ["N", "4e", 0.1857, 0.5755, 0.1147], ["N", "4e", 0.2025, 0.0242, 0.3147], ["N", "4e", 0.2702, 0.5861, 0.1771], ["N", "4e", 0.3024, 0.5305, 0.8795], ["N", "4e", 0.3343, 0.0773, 0.1995], ["N", "4e", 0.3825, 0.0018, 0.3106], ["H", "4e", 0.1631, 0.1421, 0.1263], ["H", "4e", 0.3324, 0.1794, 0.0187], ["H", "4e", 0.4299, 0.6872, 0.5455], ["H", "4e", 0.4426, 0.2912, 0.124], ["H", "4e", 0.4559, 0.0574, 0.864]], "relaxed_in": "r²SCAN+rVV10", "starting_structure": "a measured one from the Crystallography Open Database"}, "ground_state": {"method": "r²SCAN+rVV10", "program": "dft", "energy_above_hull_meV_per_atom": 403, "magnetic_order": "antiferromagnetic", "kind_of_order_is_decided_in_this_method": false}, "notes_on_the_results": {"notes": ["Every transition is moved up by 1.71 eV, which makes the least direct gap 2.66 eV, as in HSE06. That is also its band gap, to within 0.02 eV.", "The transition across r²SCAN+rVV10's least direct gap, at the zone-boundary point k = (0.5, 0, 0), is weak: its Kane energy 2|p|²/m is 0.01 eV, as a mean over polarisations. No transition at that point up to 3.0 eV higher has a mean Kane energy of 1 eV.", "Some polarisation reaches 1 per μm at 2.66 eV, and at 2.85 eV all of them do, a spread of 0.19 eV. The first polarisation lies along b and the last at 3° from a, 90° apart.", "Up to 10 eV, the mean ε₂, smoothed by 0.1 eV, has 5 peaks, of which the lowest in energy and the most prominent are 1.1 at 3.0 eV, 1.6 at 3.6 eV, 4.5 at 7.2 eV and 6.5 at 7.8 eV.", "The mean index rises by 0.1561 from 656 to 486 nm, for an Abbe number of 6.1, which doesn't count, since the crystal absorbs at or near those wavelengths.", "Sunlight (AM1.5G) offers 4.5 mA/cm² above the band gap of 2.65 eV, of which a film 500 nm thick on a mirror, with no reflection at its front, absorbs 4.3. With only the radiative loss of a perfect absorber with that gap, a film's efficiency would be 9.4%. That is as uncertain as the absorption near the edge.", "The shift exceeds the gap that it corrects, so the strength of the absorption near the edge is uncertain. Where that absorption is strong, the index is uncertain too, even at long wavelengths. In a magnet one shift for all transitions is crude, and those within an ion's own shell, which colour many such crystals, are missing. Local fields, which are strong in a molecule or a molecular ion, would lower the index most along its bonds, and can halve the birefringence.", "The remaining notes are on the crystal's structure and ground state.", "The magnetic order is undecided, since the lowest states are too close to rank with confidence.", "The gap depends on the order: in r²SCAN+rVV10 and on the same k-points, another state, with a net moment of 1.0 μB per formula unit, has a gap that is 0.11 eV narrower."]}, "run_times": {"this_property": ["HSE06 single point with band energies (76 atoms, 12 k-points, bands at 7 k-points, spin-polarised): 2.8 min on 32 vCPUs (AMD EPYC).", "r²SCAN+rVV10 single point with independent-particle optics (76 atoms, 54 k-points, 359 bands, k·p interpolation between the k-points, spin-polarised): 4.3 min on 16 vCPUs (AMD EPYC).", "r²SCAN+rVV10 single point with independent-particle optics (76 atoms, 54 k-points, 1 k-point for the optics, 91 empty bands, spin-polarised): 5.8 min on 16 vCPUs (AMD EPYC).", "Together these used 4.2 vCPU-hours."]}}